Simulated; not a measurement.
{"formula": "RbAlP2Se7", "space_group": "C2", "property": "spin–orbit splittings at the band edges", "method": {"name": "r²SCAN with spin–orbit coupling", "program": "dft", "known_error": "In our tests on 11 semiconductors with no atom heavier than tellurium, r²SCAN's split-off energies were typically 5% under the measured ones (in Carrier and Wei, arXiv:cond-mat/0403409), while its gaps are usually too narrow, and its spin splittings have had only one test against measurement (Sakano et al., arXiv:1205.3005)."}, "notes": ["The bands, and so the gap, were made self-consistent with spin–orbit coupling, with no atom moved.", "Coordinates of k are in the reciprocal axes of the conventional cell.", "The remaining notes are on the crystal's structure and ground state.", "The gap in r²SCAN+rVV10 is typically 20 to 30% too narrow, by our tests."], "structure": {"cell": {"a": 9.072, "b": 10.145, "c": 6.696, "beta": 97.78}, "sites": [["Rb", "2a", 0, 0, 0], ["Al", "2b", 0, 0.5873, 0.5], ["P", "4c", 0.2022, 0.2397, 0.5765], ["Se", "2b", 0, 0.1032, 0.5], ["Se", "4c", 0.1454, 0.417, 0.7337], ["Se", "4c", 0.1573, 0.6106, 0.2154], ["Se", "4c", 0.1797, 0.7594, 0.6855]], "relaxed_in": "r²SCAN+rVV10", "starting_structure": "a calculated one from the Open Quantum Materials Database"}, "values": {"r²SCAN_gap_without_the_coupling_eV": 1.85, "r²SCAN_gap_with_the_coupling_eV": 1.84, "valence_top_at": "near k = (0.04, 0, −0.07)", "conduction_bottom_at": "near k = (0.04, 0, −0.07)", "valence_spin_splitting_meV": 5, "valence_spin_splitting_coefficient_α_eV_Å": 0.21, "conduction_spin_splitting_meV": 14, "conduction_spin_splitting_coefficient_α_eV_Å": 0.32}, "ground_state": {"method": "r²SCAN+rVV10", "program": "dft", "energy_above_hull_meV_per_atom": 2, "magnetic_order": "none"}, "notes_on_the_results": {"notes": ["Without the coupling, neither edge is a threefold level that lies clear of the other bands, so no split-off energy is given.", "Spins at the valence edge: the band's two branches lie 5.2 meV apart. The edge lies 0.034 Å⁻¹ from Γ, where time reversal makes them meet, and 1.4 meV higher than the band there. Near Γ they part by 2αk, with a linear coefficient α of 0.21 eV Å along [3 0 2], 0.14 along [0 1 0], and 0.07 at right angles to both. The edge's offset is partly in a direction with less splitting, and parts the levels only as 0.013 Å⁻¹ would at the largest α. The spins mix Rashba's pattern with a radial one. Their component along any one axis makes up at most 64% of their squared length, with each direction of k weighted by its splitting squared. Rashba's pattern makes up 55% of the spins' squared length, with the same weights.", "Spins at the conduction edge: the band's two branches lie 14 meV apart. The edge lies 0.071 Å⁻¹ from Γ, where time reversal makes them meet, and 3.0 meV lower than the band there. Near Γ they part by 2αk, with a linear coefficient α of 0.32 eV Å roughly along [1 0 1], 0.09 roughly along [1 0 −3], and next to nothing at right angles to both. The edge's offset is partly in a direction with less splitting, and parts the levels only as 0.023 Å⁻¹ would at the largest α. The spins keep mostly to one axis, along [1 0 −2]. Their component along it makes up 93% of their squared length, with each direction of k weighted by its splitting squared. Rashba's pattern makes up 25% of the spins' squared length, with the same weights."]}, "run_times": {"this_property": ["r²SCAN single point, 2 runs (11 atoms): 8 s (36 k-points) and 52 s (128 k-points) on 4 vCPUs.", "r²SCAN single point with band energies (11 atoms, 36 k-points, bands at 75 k-points): 7 s on 16 vCPUs (AMD EPYC).", "r²SCAN single point with band energies, 2 runs (11 atoms, 36 k-points): 10 s (bands at 15 k-points) and 10 s (bands at 10 k-points) on 4 vCPUs (AMD EPYC).", "r²SCAN+SOC single point with band energies (11 atoms, 36 k-points, with a search for the band edges over many further k-points): 35 s on 16 vCPUs (AMD EPYC).", "Together these used 17 vCPU-minutes."]}}